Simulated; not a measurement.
{"formula": "ZnSe", "space_group": "P6_3mc", "property": "point defect", "of": {"defect": "Cu on Zn's site"}, "method": {"name": "HSE06 supercell at one k-point, with the atoms held where r²SCAN left them after a search in PBEsol, and corrected for its size", "program": "VASP 6.6.1, with our DFT code for the band gap and the permittivities, and pydefect 0.10.1 for the correction", "known_error": "Only two deep acceptors' levels were checked, which were 0.06 and 0.13 eV deeper than measured; it binds localised holes less deeply than our study in r²SCAN, by up to 2 eV in the widest gaps."}, "notes": ["Charges from +3 to −3 were calculated, in a supercell of 48 atoms whose images lie 10.4 Å apart. There, at one mean-value k-point, away from Γ, VASP relaxed 21 defect structures with PBEsol, and then, with r²SCAN, the best at each charge that the defect held. A relaxation stops, often at its first step in the second functional, once it is predicted to gain under 4 meV more in the first or 8 meV in the second, and that gain is counted. One that runs out of steps may have up to 50 meV left. The size correction (after Kumagai and Oba) uses a static permittivity of 9.1 to 9.6 by axis.", "Where Cu has a partly filled d or f shell, its levels are less sure, since its structures and spins are r²SCAN's, and a hybrid too can misplace such a shell.", "Only the nearest neighbours are listed, so longer bonds may be left out.", "The remaining notes are on the crystal's structure and ground state.", "The gap in r²SCAN is typically 20 to 30% too narrow, by our tests."], "caution": "Some of these results are doubtful; see the notes after them.", "values": {"host_band_gap_eV": 2.46, "stable_charges": [0, -1], "further_charges_may_be_stable": true, "transition_levels": [{"charges": "0/-1", "above_valence_band_eV": 0.67, "below_conduction_band_eV": 1.78}]}, "measured": ["Measured on ZnSe (F-43m): defect level above the valence band 0.7 eV (for Cu, acceptor, approximate).", "Measured on ZnSe (F-43m): defect level above the valence band 0.6 eV (for Cu, acceptor).", "Measured on ZnSe (F-43m): defect level above the valence band 0.72 eV (single crystal, for Cu, acceptor, Cu on Zn site, neutral to singly negative).", "Measured on ZnSe (F-43m): defect level below the conduction band 1.98 eV (single crystal, for Cu, acceptor, Cu on Zn site, singly negative to neutral)."], "structure": {"cell": {"a": 4, "c": 6.57}, "sites": [["Zn", "2b", "1/3", "2/3", 0], ["Se", "2b", "1/3", "2/3", 0.374]], "relaxed_in": "r²SCAN", "starting_structure": "a measured one from the Crystallography Open Database"}, "ground_state": {"method": "r²SCAN", "program": "our DFT code", "energy_above_hull_meV_per_atom": 0, "magnetic_order": "none"}, "notes_on_the_results": {"notes": ["VASP then ran HSE06 on three of the defect's structures and on the perfect cell, with the atoms held. Those are the states that were stable in r²SCAN or might become so, and the hybrid hasn't tested any other charge. The valence-band top is the perfect cell's highest level, moved by r²SCAN's step from its k-point to the true top, and the gap of 2.5 eV is HSE06's by our DFT code.", "As the Fermi level rises through the gap, the defect's charge goes from 0 to −1. (0/−1) lies 0.67 eV above the valence-band top and 1.78 eV below the conduction-band bottom. No positive state was found to be stable in the gap (but no starting structure put a second hole into the first one's distortion).", "Counting from the valence-band top, the study from r²SCAN's energies, in the same gap, has (0/−1) at 1.10 eV. That study's energy at a charge of 0 isn't plain r²SCAN's, whose self-interaction tends to spread a carrier. The trapped hole's energy is taken from its orbital, as calculated in the same structure without that carrier.", "At a charge of −1, it has 4 Se at 2.40 Å, where Zn had 4 Se at 2.45 Å. At a charge of 0, with one unpaired electron and 50% of the atoms' spin on one Cu, it has 4 Se at 2.42 to 2.46 Å, where Zn had 4 Se at 2.45 Å.", "With self-interaction taken out, the study in r²SCAN traps a hole 1.10 eV from the valence-band top, at a charge of 0. Methods can differ by half an eV or more on such a carrier, even on one structure.", "HSE06 often makes so wide a gap too narrow, by a few tenths of an eV or, in the widest, by over 2 eV, so levels may lie further from one edge or both than is given, and one just inside the true gap may be missed.", "Another form of this crystal is 4 meV per atom lower, so this one may be unstable to a distortion that this supercell can't hold."]}, "run_times": {"this_property": ["Our DFT code, r²SCAN single point (4 atoms, 144 k-points): 6 s on 4 vCPUs (AMD EPYC).", "Our DFT code, HSE06 single point (4 atoms, 144 k-points): 9 s on 16 vCPUs (AMD EPYC).", "Our DFT code, r²SCAN single point with band energies (4 atoms, 245 k-points, bands at 4 k-points): 7 s on 4 vCPUs (AMD EPYC).", "Our DFT code, r²SCAN DFPT Γ-point phonons, permittivity and Born charges with their ground state (4 atoms, 196 k-points, further k-points of its own for the field's response): 37 s on 4 vCPUs (AMD EPYC).", "pydefect, finite-size charge corrections, 30 runs: 2 to 3 s each on 4 vCPUs, summing to 63 s.", "Its runs, timed or not, include those on the perfect crystal, and the semilocal search for the defect's structures."]}}